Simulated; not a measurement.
{"formula": "Pd4Au3Sb", "space_group": "I4/mmm", "property": "Bader charges", "method": {"name": "r²SCAN, with Bader's analysis of the density", "program": "our DFT code", "known_error": "In our tests on over 100 crystals, our DFT code's and VASP's mean charges of an element differed by 0.01 e in the median, and by about 0.3 e at most, in perchlorates, where our DFT code's match a calculation with all the electrons."}, "notes": ["Sites are numbered by element in the order of the structure's list, and are given only where an element's atoms differ by 0.05 e or more.", "A Bader charge is not an oxidation state: in a salt it's usually smaller, and in an alloy it also counts how the atoms share the space.", "Our own script averages the atoms' charges, and gives any maximum of the density on a bond between two like atoms of a non-metal or metalloid to those atoms.", "Electrons between the atoms, as in an electride, count as an atom's unless the density has a maximum there.", "The values leave out spin–orbit coupling."], "caution": "The crystal's structure or ground state is in some doubt; see the notes after the results.", "values": {"mean_charges_e": {"Pd": -0.04, "Au": -0.17, "Sb": 0.68}, "charges_of_unlike_sites_e": {"Au1": -0.13, "Au2": -0.19}, "mean_basin_volumes_Å3": {"Pd": 15.5, "Au": 17.9, "Sb": 17.2}}, "structure": {"cell": {"a": 4.752, "c": 11.788}, "sites": [["Pd", "8g", 0, 0.5, 0.1218], ["Au", "2a", 0, 0, 0], ["Au", "4e", 0, 0, 0.2465], ["Sb", "2b", 0, 0, 0.5]], "relaxed_in": "r²SCAN", "starting_structure": "a calculated one from the Alexandria database"}, "ground_state": {"method": "r²SCAN", "program": "our DFT code", "energy_above_hull_meV_per_atom": 40, "magnetic_order": "none"}, "notes_on_the_results": {"notes": ["The remaining notes are on the crystal's structure and ground state.", "The crystal's relaxation moved far from the starting structure."]}, "run_times": {"this_property": ["Our DFT code, r²SCAN single point with Bader charges (8 atoms, 864 k-points): 19 s on 4 vCPUs (AMD EPYC)."]}}